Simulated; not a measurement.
{"formula": "La3ZnAlS7", "space_group": "P6_3", "property": "point defect", "of": {"defect": "Li on Zn's site"}, "method": {"name": "HSE06 supercell at one k-point, with the atoms held where r²SCAN left them after a search in PBEsol, and corrected for its size", "program": "VASP 6.6.1, with our DFT code for the band gap and the permittivities, and pydefect 0.10.1 for the correction"}, "notes": ["Charges from +1 to −1 were calculated, in a supercell of 48 atoms whose images lie 10.3 Å apart. There, at one mean-value k-point, away from Γ, VASP relaxed ten defect structures with PBEsol, and then, with r²SCAN, the best at each charge that the defect held. A relaxation stops, often at its first step in the second functional, once it is predicted to gain under 4 meV more in the first or 8 meV in the second, and that gain is counted. One that runs out of steps may have up to 50 meV left. The size correction (after Kumagai and Oba) uses a static permittivity of 14.9 to 16.4 by axis.", "This Li has no valence electron left to give once the defect's charge is −1, so at +1 the further holes are on the host's atoms. Only the nearest neighbours are listed, so longer bonds may be left out.", "The remaining notes are on the crystal's structure and ground state.", "The gap in r²SCAN is typically 20 to 30% too narrow, by our tests."], "caution": "Some of these results are doubtful; see the notes after them.", "structure": {"cell": {"a": 10.277, "c": 6.118}, "sites": [["La", "6c", 0.1377, 0.3752, 0], ["Zn", "2a", 0, 0, 0.0635], ["Al", "2b", "1/3", "2/3", 0.4189], ["S", "2b", "1/3", "2/3", 0.7827], ["S", "6c", 0.0927, 0.2486, 0.5334], ["S", "6c", 0.1037, 0.5831, 0.2723]], "relaxed_in": "r²SCAN", "starting_structure": "a calculated one from the Materials Project"}, "values": {"host_band_gap_eV": 3.31, "stable_charges": [1, -1], "transition_levels": [{"charges": "+1/-1", "above_valence_band_eV": 0.5, "below_conduction_band_eV": 2.81}]}, "ground_state": {"method": "r²SCAN", "program": "our DFT code", "energy_above_hull_meV_per_atom": 7, "magnetic_order": "none"}, "notes_on_the_results": {"notes": ["VASP then ran HSE06 on four of the defect's structures and on the perfect cell, with the atoms held. Those are the states that were stable in r²SCAN or might become so, and the hybrid hasn't tested any other charge. The valence-band top is the perfect cell's highest level, moved by r²SCAN's step from its k-point to the true top, and the gap of 3.3 eV is HSE06's by our DFT code.", "As the Fermi level rises through the gap, the defect's charge goes from +1 to −1. (+1/−1) lies 0.50 eV above the valence-band top and 2.81 eV below the conduction-band bottom. It takes more than one electron at once (negative U), and there the charge 0 lies 0.37 eV higher.", "Counting from the valence-band top, the study from r²SCAN's energies, in the same gap, has (+1/−1) at 0.41 eV.", "At a charge of −1, it has 3 S at 2.34 to 2.37 Å and 1 Zn at 2.79 Å, where Zn had 3 S at 2.24 Å, and lies 0.6 Å off the site. At a charge of +1, it has 5 S at 2.35 to 2.56 Å and 1 Zn at 2.53 Å, where Zn had 3 S at 2.24 Å, and lies 1.4 Å off the site, and 2 S atoms have moved 0.8 to 1.0 Å towards the defect's site, and two S have formed a bond of 2.13 Å.", "Much of the conduction-band bottom lies on La, whose 4f levels r²SCAN misplaces, so the defect's levels are less sure than usual.", "HSE06 often makes so wide a gap too narrow, by a few tenths of an eV or, in the widest, by over 2 eV, so levels may lie further from one edge or both than is given, and one just inside the true gap may be missed.", "The remaining notes are on the crystal's structure and ground state.", "The crystal's relaxation moved far from the starting structure."], "on_the_method": {"known_error": "Only two deep acceptors' levels were checked, which were 0.06 and 0.13 eV deeper than measured."}}, "run_times": {"this_property": ["Our DFT code, r²SCAN single point (24 atoms, 36 k-points): 20 s on 4 vCPUs (AMD EPYC).", "Our DFT code, HSE06 single point with band energies (24 atoms, 36 k-points, bands at 4 k-points): 4.5 min on 32 vCPUs (AMD EPYC).", "Our DFT code, r²SCAN single point with band energies (24 atoms, 45 k-points, bands at 4 k-points): 27 s on 4 vCPUs (AMD EPYC).", "Our DFT code, r²SCAN DFPT Γ-point phonons, permittivity and Born charges with their ground state (24 atoms, 45 k-points, further k-points of its own for the field's response): 2.3 min on 16 vCPUs (AMD EPYC).", "pydefect, finite-size charge corrections, 17 runs: 2 to 4 s each on 4 vCPUs (AMD EPYC), summing to 51 s.", "Its runs, timed or not, include those on the perfect crystal, and the semilocal search for the defect's structures."]}}